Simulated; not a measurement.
{"formula": "CaAgGa2Al", "space_group": "I-4m2", "property": "optical response and colour of a metal", "method": {"name": "r²SCAN", "program": "dft", "known_error": "In our tests on 21 metals, its reflectance near 633 nm missed the measured one by 4 percentage points in the median, but by 19 to 28 in copper, TiN and AuAl₂, and in an earlier test by 38 in VN."}, "notes": ["The spectrum is that of independent particles, without local fields or spin–orbit coupling. The free electrons' damping isn't calculated, but taken as 0.1 eV. The transitions between bands are smeared by 0.1 eV, and their lifetimes, which would smooth peaks and dips, are left out.", "A reflectance is a flat surface's at normal incidence, and the colour is that of its mirror reflection in daylight. They and ε are means over polarisations. The film is free-standing and has that mean ε, and the sunlight is AM1.5G. The sphere is far smaller than the wavelength, and a value for a range is a mean over photon energy. The dip is the lowest clear local minimum from 390 to 750 nm, and its place is only rough.", "r²SCAN puts the filled d bands of Ag too high, so any transitions from them begin too low, in a true metal by some tenths of an eV.", "The lowest plasmon is taken as the first energy at which ε₁ rises through zero with an ε₂ under 2, or under 5 if that zero is sharp. The strongest peak of energy loss can lie far higher. Over 8 eV ε₁ often grazes zero, so the plasmon can be many eV wide, and another zero could have counted. Its energy hasn't been tested against measurement."], "structure": {"cell": {"a": 4.221, "c": 11.153}, "sites": [["Ca", "2a", 0, 0, 0], ["Ag", "2c", 0, 0.5, 0.25], ["Ga", "4e", 0, 0, 0.3896], ["Al", "2d", 0, 0.5, 0.75]], "relaxed_in": "r²SCAN", "starting_structure": "a calculated one from the Alexandria database"}, "values": {"unscreened_plasma_energy_of_free_electrons_eV": 5.47, "least_unscreened_plasma_energy_over_polarisations_eV": 5.33, "polarisation_of_plasmon_and_onset": "none, as they are those of the mean ε", "lowest_plasmon_eV": 13.36, "interband_onset_eV": null, "reflectance_percent": {"450 nm": 55, "550 nm": 51, "633 nm": 50, "650 nm": 49}, "permittivity_at_633_nm": {"ε1": 4.5, "ε2": 20}, "dip_in_reflectance": {"wavelength_nm": 730, "reflectance_percent": 42}, "interband_ε2": {"0.5 eV": 20, "0.75 eV": 24, "1 eV": 20, "1.25 eV": 13, "1.5 eV": 12, "2 eV": 20, "3 eV": 15, "5 eV": 5.8}, "colour_CIELAB": {"L*": 77, "a*": 1, "b*": -4, "C*": 4}, "sunlight_absorbed_by_an_opaque_piece_percent": 43, "daylight_through_a_10_nm_film_percent": 23, "width_of_hyperbolic_range_eV": 0.0, "absorption_of_a_small_sphere_in_water_um2_per_um3": {"400 to 700 nm": 14, "700 to 1350 nm": 8.4}, "mean_interband_ε2_from_800_to_2500_nm": 18}, "ground_state": {"method": "r²SCAN", "program": "dft", "energy_above_hull_meV_per_atom": 0, "magnetic_order": "none"}, "notes_on_the_results": {"notes": ["The free electrons' plasma energy is 5.47 eV (5.5 across c and 5.3 along c). The mean ε₁ first rises through zero at 1.49 eV, but with an ε₂ of 12 that is too damped to count as a plasmon. The lowest zero that is sharp, or has little loss, is the plasmon at 13.36 eV.", "Up to 8 eV, the mean ε₂ of the transitions between bands has local peaks of 25 at 0.7 eV and 20 at 2.5 eV. It is already over 1 at 0.3 eV, the lowest energy that is looked at, so no onset is given. A clear window, in which it stays under 1 just above the plasmon, is looked for only where the plasmon lies under 5 eV.", "At 633 nm, by axis, ε is 6.3 + 16i across c and 0.84 + 28i along c. Depending on the polarisation, it reflects 46% across c and 59% along c, a contrast of 13 points.", "Between 0.5 and 5 eV, a small sphere of it in water absorbs with its most prominent peak at 1.52 eV, where its cross-section for each volume is 12 μm² per μm³ and ε is −1.8 + 11i for the polarisation that absorbs most. By 5 eV that cross-section has risen further, to 90. The sphere's plasmon needs ε₁ near −3.5 and a small ε₂.", "From 1.99 eV to 2.64 eV, ε₁ is negative for one polarisation and positive for another, and that is the widest of several such stretches. But to count as hyperbolic it has to be larger in size than ε₂ in both, and no such range is 0.05 eV wide. Within that stretch it comes nearest at 2.47 eV, where ε is 5.5 + 20i across c and −5.2 + 19i along c."]}, "run_times": {"this_property": ["r²SCAN single point with independent-particle optics (5 atoms, 576 k-points, 35 empty bands, k·p interpolation between the k-points): 3.5 min on 4 vCPUs (AMD EPYC)."]}}